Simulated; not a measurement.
{"formula": "Y2Ge2O7", "space_group": "Fd-3m", "property": "point defect", "of": {"defect": "Y on Ge's site"}, "method": {"name": "r²SCAN supercell at one k-point, searched from several starting structures in PBEsol, corrected for its size, and set against HSE06's band edges", "program": "VASP 6.6.1, with our DFT code for the band edges and the permittivity, and pydefect 0.10.1 for the correction", "known_error": "This sort of defect wasn't checked systematically, but donors' levels deeper than 0.1 eV were 0.4 eV from measured ones on average, and anion vacancies' 0.6 eV, and localised holes were up to 0.8 eV too deep; formation energies were 0.5 eV off for Schottky and Frenkel pairs, nearly all in halides, and a like calculation of neutral oxygen vacancies was 0.8 eV off."}, "notes": ["Charges from +1 to −1 were calculated, in a supercell of 88 atoms whose images lie 9.9 Å apart. There, at one mean-value k-point, away from Γ, VASP relaxed nine defect structures with PBEsol, and then, with r²SCAN, the best at each charge that the defect held. A relaxation stops, often at its first step in the second functional, once it is predicted to gain under 4 meV more in the first or 8 meV in the second, and that gain is counted. One that runs out of steps may have up to 50 meV left. The size correction (after Kumagai and Oba) uses a static permittivity of 16.7.", "Only the nearest neighbours are listed, so longer bonds may be left out. Where Y has a partly filled d shell, its levels are less sure, since r²SCAN misplaces such a shell. HSE06 often makes so wide a gap too narrow, by a few tenths of an eV or, in the widest, by over 2 eV, so levels may lie further from one edge or both than is given, and one just inside the true gap may be missed. The edges' error also passes into the formation energies of charged states, and of those with a shallow or localised carrier.", "The remaining notes are on the crystal's structure and ground state.", "The gap in r²SCAN is typically 20 to 30% too narrow, by our tests."], "values": {"host_band_gap_eV": 5.19, "stable_charges": [0, -1], "further_charges_may_be_stable": true, "transition_levels": [{"charges": "0/-1", "above_valence_band_eV": 1.28, "below_conduction_band_eV": 3.91, "kind": "hole localised at the defect"}], "formation_energy_with_fermi_level_at_valence_band_top_eV": {"+1": 3.47, "0": 3.14, "-1": 4.42}, "formation_energy_with_fermi_level_in_mid_gap_eV": 1.82, "growth_for_these_energies": {"favours_the_defect": "most", "chemical_potentials_from_elements_at_0_K_eV": {"Y": -8.06, "Ge": -3.79}, "in_equilibrium_with": ["O₂ gas at 1000 K and 1 bar", "solid Y₂GeO₅ from the Materials Project"]}, "opposite_growth": {"chemical_potentials_from_elements_at_0_K_eV": {"Y": -6.15, "Ge": 0.0}, "in_equilibrium_with": ["elemental Ge", "solid GeO₂ from the Materials Project"], "adds_to_formation_energy_eV": 1.88}, "unpaired_electrons": {"0": 1, "-1": 0}, "capture_of_a_carrier": {"charge_before": 0, "captures": "electron", "zero_phonon_line_eV": 3.91, "relaxation_energy_eV": 1.21, "mean_phonon_energy_meV": 64, "huang_rhys_factor": 18.9, "classical_barrier_to_nonradiative_capture_eV": 1.5, "emission_peak_if_radiative_eV": 2.7, "emission_width_at_300_K_eV": 0.71}}, "structure": {"origin_choice": 2, "cell": {"a": 9.915}, "sites": [["Y", "16c", 0, 0, 0], ["Ge", "16d", 0.5, 0.5, 0.5], ["O", "8a", 0.125, 0.125, 0.125], ["O", "48f", 0.4236, 0.125, 0.125]], "relaxed_in": "r²SCAN", "starting_structure": "a calculated one from the Materials Project"}, "ground_state": {"method": "r²SCAN", "program": "our DFT code", "energy_above_hull_meV_per_atom": 0, "magnetic_order": "none"}, "notes_on_the_results": {"notes": ["Aligned by the mean electrostatic potential, HSE06's valence-band top lies 0.81 eV below r²SCAN's, and its conduction-band bottom 0.31 eV above r²SCAN's, whose gap is 4.07 eV with the supercell's settings. Unless it is said below, a deep level stays put while those edges move, so its depth changes by that edge's shift.", "At the level (0/−1) the hole is localised on a pair of O that were 2.47 Å apart. Its energy is taken from the orbital that it empties, in the distorted cell with that orbital filled, since r²SCAN would spread it out, and moves with the valence-band top from r²SCAN to HSE06. It isn't known whether the defect can turn positive, since no starting structure put a second hole into the first one's distortion.", "At a charge of −1, it has 6 O at 2.15 Å, where Ge had 6 O at 1.91 Å. At a charge of 0 the defect has the localised hole. It is shared by two O, which close from 2.47 to 2.26 Å and hold 45% and 29% of its orbital.", "At a charge of +1 it or the atoms near it can rearrange, but the best such structure that was found misses being stable by 0.33 eV where it comes nearest: it has 6 O at 2.07 to 2.20 Å, where Ge had 6 O at 1.91 Å, and lies 0.3 Å off the site, and two O have formed a bond of 1.56 Å.", "At a charge of 0 the defect can capture an electron from the conduction-band bottom, which frees 3.91 eV. The atoms then move, by 2.5 amu^½ Å in mass-weighted distance, and give 1.21 eV to phonons, so the emission peaks at 2.70 eV. Of that relaxation, 0.34 eV is the correction for the cell's size, mostly for the ions' polarisation beyond it. The motion and its forces are only those within the cell. By the forces that set off that motion, the phonons' mean energy is 64 meV, and so the Huang–Rhys factor is 19. That makes the band 0.66 eV wide at half its height in the cold, and 0.71 eV at 300 K. The two states' parabolas cross 1.5 eV up, which is the classical barrier to capture without light. Any error in HSE06's gap passes into these energies. Stiff modes rule the phonons' mean energy, so the Huang–Rhys factor is a lower bound. In our tests in GaN, this method's emission peaks were 0.15 to 0.9 eV too low.", "By this method a hole also traps itself in the perfect crystal, by 0.53 eV, so no more than the rest of its depth binds it to the defect.", "O₂ is taken as no richer than at 1000 K and 1 bar, and all else is at 0 K. With the Fermi level less than 0.77 eV below the conduction-band bottom its energy is below zero, so it would form until it had pushed the Fermi level back."]}, "run_times": {"this_property": ["Our DFT code, r²SCAN single point (22 atoms, 4×4×4 k-mesh): 6 s on 4 vCPUs (Intel Xeon 6975P-C).", "Our DFT code, HSE06 single point with band energies, 2 runs (22 atoms, 3×3×3 k-mesh, bands at 1 k-point): 18 to 24 s each on 16 vCPUs (AMD EPYC).", "Our DFT code, r²SCAN single point with band energies (22 atoms, 4×4×4 k-mesh, bands at 4 k-points): 7 s on 4 vCPUs (Intel Xeon 6975P-C).", "Our DFT code, r²SCAN DFPT Γ-point phonons, permittivity and Born charges with their ground state (22 atoms, 4×4×4 k-mesh, further k-points of its own for the field's response): 7.3 min on 4 vCPUs (AMD EPYC 7R43).", "pydefect, finite-size charge corrections, 15 runs: 2 to 4 s each on 4 vCPUs, summing to 45 s.", "Its runs, timed or not, include those on the perfect crystal, and any on an element, but not those behind its hull of competing phases."]}}